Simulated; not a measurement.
{"formula": "InTiNbO6", "space_group": "P-31c", "property": "spin–orbit splittings at the band edges", "method": {"name": "r²SCAN with spin–orbit coupling", "program": "dft", "known_error": "In our tests on 11 semiconductors with no atom heavier than tellurium, r²SCAN's split-off energies were typically 5% under the measured ones (in Carrier and Wei, arXiv:cond-mat/0403409), while its gaps are usually too narrow, and its spin splittings have had only one test against measurement (Sakano et al., arXiv:1205.3005)."}, "notes": ["The bands, and so the gap, were made self-consistent with spin–orbit coupling, with no atom moved.", "The crystal has an inversion, which with time reversal keeps every level twofold, so no band's spins are split.", "Coordinates of k are in the reciprocal axes of the conventional cell.", "The remaining notes are on the crystal's structure and ground state.", "In a wide-gap oxide of Ti, V, Nb, Ta, Mo or W, the gap in r²SCAN is typically 0 to 15% below the measured edge of absorption, by our tests."], "values": {"r²SCAN_gap_without_the_coupling_eV": 3.01, "r²SCAN_gap_with_the_coupling_eV": 3.0, "valence_top_at": "near k = (0.21, 0.01, 0.01)", "conduction_bottom_at": "near k = (0.33, 0.33, 0.48)", "valence_spin_splitting_meV": 0, "valence_spin_splitting_coefficient_α_eV_Å": 0, "conduction_spin_splitting_meV": 0, "conduction_spin_splitting_coefficient_α_eV_Å": 0}, "structure": {"cell": {"a": 5.138, "c": 9.151}, "sites": [["In", "2b", 0, 0, 0], ["Ti", "2c", "1/3", "2/3", 0.25], ["Nb", "2d", "2/3", "1/3", 0.25], ["O", "12i", 0.0037, 0.3544, 0.1351]], "relaxed_in": "r²SCAN", "starting_structure": "a calculated one from the Alexandria database"}, "ground_state": {"method": "r²SCAN", "program": "dft", "energy_above_hull_meV_per_atom": 43, "magnetic_order": "none"}, "notes_on_the_results": {"notes": ["Without the coupling, neither edge is a threefold level that lies clear of the other bands, so no split-off energy is given."]}, "run_times": {"this_property": ["r²SCAN+SOC single point with band energies (18 atoms, 48 k-points, with a search for the band edges over many further k-points): 14 s on 16 vCPUs (AMD EPYC)."]}}